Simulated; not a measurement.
{"formula": "Sr2MnInSe5", "space_group": "Cmc2_1", "property": "band gap", "method": {"name": "HSE06, without phonons or spin–orbit coupling", "program": "dft", "known_error": "In our tests HSE06 and r²SCAN disagreed on which magnets are half-metals, as on Co₂MnSi and Co₂FeSi, and we have no test of one spin's gap against measurement."}, "notes": ["HSE06 exaggerates a metal's splitting of the spins, and can make a half-metal of one that really has no such gap, or no moments.", "The calculation keeps the crystal's symmetry, so it could miss a gap that needs orbitals or charges to order, or atoms to pair.", "The remaining notes are on the crystal's structure and ground state.", "Without a U, r²SCAN+rVV10 can turn an insulating sulfide or selenide with moments into a metal, as r²SCAN did GaV₄S₈ in our tests, though most such metals had no gap in HSE06 either.", "r²SCAN+rVV10 can give a metal moments that are too large, or that the real one lacks, and can choose the wrong order."], "values": {"band_gap_eV": 0.0, "gap_of_one_spin_eV": 2.44}, "structure": {"cell": {"a": 4.059, "b": 18.279, "c": 12.868}, "sites": [["Sr", "4a", 0, 0.1042, 0], ["Sr", "4a", 0, 0.1299, 0.3535], ["Mn", "4a", 0, 0.228, 0.6268], ["In", "4a", 0, 0.4364, 0.2132], ["Se", "4a", 0, 0.059, 0.592], ["Se", "4a", 0, 0.2729, 0.9939], ["Se", "4a", 0, 0.2939, 0.2555], ["Se", "4a", 0, 0.3662, 0.669], ["Se", "4a", 0, 0.4975, 0.3881]], "relaxed_in": "r²SCAN+rVV10", "starting_structure": "a calculated one from the Alexandria database"}, "ground_state": {"method": "r²SCAN+rVV10", "program": "dft", "energy_above_hull_meV_per_atom": 73, "band_gap_eV": 0.0, "magnetic_order": "ferromagnetic"}, "notes_on_the_results": {"notes": ["The valence and conduction bands overlap, by at least 0.64 eV.", "It is a half-metal in HSE06: the minority spin has a gap of 2.44 eV, with the Fermi level about 0.4 eV above the gap's lower edge.", "In r²SCAN+rVV10 it is a half-metal too."]}, "run_times": {"this_property": ["HSE06 single point with band energies, 2 runs (18 atoms, 60 k-points, bands at 7 k-points, spin-polarised): 2.2 to 2.3 min each on 32 vCPUs (AMD EPYC).", "PBEsol+U single point, 2 runs (18 atoms, 10 k-points, spin-polarised): 18 to 20 s each on 4 vCPUs (AMD EPYC).", "PBEsol+U search for the lowest filling of the orbitals (18 atoms, 10 k-points, spin-polarised, light settings): 40 s on 4 vCPUs (AMD EPYC).", "Together these used 2.5 vCPU-hours."]}}